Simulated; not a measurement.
{"title": "A matched pair for the selective deposition of HfO₂: HfCp(NMe₂)₃, with SiMe₂(nOct)(NMe₂) as the inhibitor, on W(110) and on SiO₂", "precursor": "HfCp(NMe₂)₃ [(cyclopentadienyl)tris(dimethylamido)hafnium]", "inhibitor": "SiMe₂(nOct)(NMe₂) [(dimethylamino)dimethyl(octyl)silane]", "co-reactant": "H₂O [water]", "series": ["Selective deposition: HfCp(NMe₂)₃ [(cyclopentadienyl)tris(dimethylamido)hafnium], after each inhibitor, on two surfaces. The first is bare W(110), and the second is amorphous SiO₂ with 4.1 OH per nm²"], "method": "Plane-wave PAW DFT, on periodic slabs. Learned potentials quenched any glass and proposed the poses and paths, and r²SCAN+rVV10 refined the lowest, so it gives the structures, bond lengths and charges. The other functionals' energies are single points on those structures, with hybrids only where the slab has a gap. A lower pose or path may exist, and only a few sorts of first reaction were searched. On a layer those were up to three sorts at what is left of the surface, and one attack on the inhibitor.", "known_errors": "Such calculations failed our test of whether they predict a measured selectivity. A kinetic rule, which we fixed beforehand, turned their energies into a call of growth on one surface, on the other, or with no selectivity. It was right for 22 of 50 published cases (44%), where always saying “no selectivity” is right for 25. Of the 25 selective cases it got 6 and had 3 backwards, and it called 9 of the other 25 selective. Where all the functionals agreed it was right for 19 of 38. On 24 further cases it got 11, as does that same guess. This tests the slabs, the energies and that rule together, and says nothing of any one energy's accuracy. The simpler comparisons of rates that are given here weren't tested themselves, and neither they nor the methods' agreement should be read as a forecast of whether or where a film grows. Each surface is one small, ideal patch, which is taken to stay as it is. A rate is that of the most reactive site that was found, however scarce, so a face with few such sites can seem as reactive as one with many. Steps, grain boundaries, dirt, later reactions, the precursor's decomposition in the gas and the growth of nuclei are left out, so a ratio of first steps' rates isn't a film's selectivity. This method's transition states missed our check against measurements: r²SCAN+rVV10 put 18 of 19, mostly of small molecules on silicon and metals, lower against the gas than experiments do, and was off by 0.38 eV on average (76% of their mean size, or 3.7 decades in a rate at 250 °C), and rev-vdW-DF2 by 0.30 eV (59%). A second check judged r²SCAN+rVV10's mean errors by pass marks that we fixed beforehand. Its measurements are mostly of small molecules, and its desorptions mostly of weakly bound ones, near 200 K. The 55 free-energy barriers to desorption from metals were 22% off, mostly too high, which passes, but is no better than guessing one value for all (rev-vdW-DF2 was 30% off, mostly too low, and misses). Without Au and Ag r²SCAN+rVV10's error is 32%, which would miss. The 31 on bare oxides and graphite were 18% off, which passes (rev-vdW-DF2 was 29% off, and misses). The 20 prefactors of desorption were 1.5 decades off, mostly too high, which only just passes, but is no better than guessing one value for all. The 16 free-energy barriers to a first reaction on metals were 26% off, mostly too low, which misses (rev-vdW-DF2 was 26% off, mostly too low, and misses). The 14 free-energy barriers to a layer's decomposition on metals were 51% off, mostly too high, which misses, and is no better than guessing one value for all (rev-vdW-DF2 was 50% off, and misses). The worst was four times too high, in a perfect layer that left its fragments no free site, and 3 more layers gave no value. The 10 chances that a precursor reacts at a collision were 4.2 decades off, too high in 8, which misses, and is no better than guessing one value for all (rev-vdW-DF2 was 4.0 decades off, too high in 8, and misses). About half of those references are our estimates from the dose that saturates a face, whereas the calculation is for its best site. The 12 chances that H₂ or CH₄ reacts at a collision with a metal were 1.6 decades off, too high in 12, which passes (rev-vdW-DF2 was 1.0 decades off, too high in 10, and passes). The 43 full layers' densities were 27% off, which misses. On metals the outcome was right for 42 of 43 molecules that react on heating, and 18 of 27 that leave whole, which misses. Another 5 of its slowest cases hadn't ended. No rate was checked for a precursor of Mo, Ru or Hf, on a native oxide, or for any precursor on a layer. The SiO₂ slab isn't in its lowest form. The values here count from the slab as it was prepared, unless they say otherwise.", "definitions": "Energies are electronic ones, in eV, with no zero-point term. A binding energy, a top and a reaction energy count from the surface and the molecule apart, and are negative where they lie lower. A reaction's top is its highest saddle, or what stands in for one, and its products may lie higher still. Its barrier is that top above the whole molecule's bound state, as it's given. No barrier was searched between that state and the gas or a path's start, so the desorption barrier is taken as the binding's size. A reaction's values are those of the site where its path was followed, and its product may lie lower at another. A table of the fastest reaction's rates takes each method's own fastest at each temperature. But on a layer each reaction's way in from the gas was followed too, and gives the top where it's the harder step. A layer's loss counts from the intact layer, with any co-reactant apart. It's that of one of the better-held molecules, so a weaker one may go sooner, and the last ones later. A method that has no value for it is given r²SCAN+rVV10's in the fates. Those and the uptakes are a freshly dosed layer's, before any co-reactant. A star marks what is bound to the surface, and ·H a molecule or ligand that has taken up a hydrogen.", "rates": {"about": "Rates are by transition-state theory, from each named method's energies on r²SCAN+rVV10's structures, with a value for each temperature. The spread is the range of the methods' logarithms. rev-vdW-DF2 and optB88-vdW are close kin, so their agreement shows little. Gases are ideal, with their translation, rigid rotation, symmetry number and spin. Calculated vibrations are r²SCAN+rVV10's harmonic ones, of the whole molecule and of the surface's light atoms that it engages. A small imaginary one counts as real, and any under 50 cm⁻¹ is raised to that. Estimated vibrations come from a rule of ours, which turns a gas's rigid motions into soft vibrations and is fitted to calculated ones, so their prefactors are only typical ones. On 919 calculated states, most of them outside that fit, it misses the free energy's thermal part by 12% on average (about 13-fold in a rate at 280 °C), and by far more with bulky ligands, so it's shifted to match a like calculated state where there is one. For a bulky precursor that is bonded or reacting on an insulator's layer, that shift instead comes from fits of ours to how tightly its structure is held, made on about 4,000 calculated states. With each face left out in turn, they miss those states' thermal part by 5% on average (about threefold in a rate at 250 °C). They're less sure in the most crowded states, and at a top that is no saddle. On a conductor's layer the same fits are used, and are less sure, since they were made on insulators. They're corrected there by half of their mean miss on the clean face, for that precursor or else for others. Every site is taken to cover 0.2 nm², to match the calculated one, to ignore its neighbours and to trap each molecule that strikes it while it's empty. Desorption follows from that by detailed balance. “At once” marks a constant over kT/h, about 10¹³ s⁻¹, where this theory fails and no spread is given. A reaction's rate is how fast an unreacted site is converted for good, if that were its only reaction. A product can fall back until its by-product leaves, or until a further step uses it up, which is assumed to take a second. Only the time that a site spends unreacted is counted, so a rate can exceed that step's. A layer's group that leaves as a molecule counts as lost only once it's in the gas. An H atom that splits off an arriving molecule on a metal is assumed not to return. The rate includes the wait for a molecule, so it can't exceed the collisions, and methods that all reach that limit may still differ on the barrier. Tunnelling, other conformers and a weakly bound molecule's free gliding are left out, so the spread isn't the whole error. These are single steps on an ideal face, and not rates of growth.", "celsius": [150, 250, 350], "pressures_Pa": {"precursor": 10, "inhibitor": 100, "co-reactant": 100}}, "surfaces": {"W(110)": {"is": "bare W(110)", "work_function_eV": {"r²SCAN+rVV10": 4.99}}, "SiO₂": {"is": "amorphous SiO₂ with 4.1 OH per nm²", "note": "This is one patch of 1.5 nm² of one glass, whose sites differ from each other and from other patches'. It has strained small rings, and hollows about 5 Å deep.", "slab's_band_edges_from_the_vacuum_eV": {"r²SCAN+rVV10": {"highest_filled": -8.15, "lowest_empty": -1.93}, "HSE06-D3(BJ)": {"highest_filled": -9.09, "lowest_empty": -1.75}}}}, "precursor_on_the_clean_surfaces": {"W(110)": {"cell": "1.13 nm², 64 atoms before the gas, 3×3 k-points and 510 eV", "doubts": ["Some of these results are doubtful; see the notes after them."], "whole_molecule": {"held_by": "3 bonds between its Hf and the face's W, 7 bonds between its C and the face's W and 2 bonds between its N and the face's W", "shortest_distances_Å": {"its Hf to the face's W": 2.91, "its C to the face's W": 2.22, "its N to the face's W": 2.3}, "its_most_stretched_bond": "Hf–C, by 90%", "bader_charge_of_the_bound_molecule_e": -1.34, "binding_energy_eV": {"r²SCAN+rVV10": -4.46, "rev-vdW-DF2": -3.85, "optB88-vdW": -3.6, "spread": "0.86 eV (19%)"}, "vibrations": "calculated", "desorption": {"log10_prefactor_per_second_at_250_C": 22.3, "log10_rate_constant_per_second": {"r²SCAN+rVV10": [-31.5, -21.2, -14.2], "rev-vdW-DF2": [-24.2, -15.3, -9.3], "optB88-vdW": [-21.2, -12.9, -7.2], "spread": [10.3, 8.3, 7.0]}}}, "fastest_reaction_by_r²SCAN+rVV10_at_250_C": {"equation": "HfCp(NMe₂)₃ → C₁₁H₂₂HfN₃* + H*, by C–H scission", "doubts": ["Its top is the highest structure on the lowest way through all that DFT's search calculated, and may be no true saddle.", "Some of these results are doubtful; see the notes after them."], "sort": "scission of one of its C–H bonds", "lengths_at_its_top_Å": {"C–H, parting": 1.48}, "bader_charge_of_the_gas's_atoms_at_its_end_e": -2.16, "barrier_eV": {"r²SCAN+rVV10": 0.51, "rev-vdW-DF2": 0.52, "optB88-vdW": 0.62, "spread": "0.11 eV (22%)"}, "vibrations": "calculated", "log10_prefactor_per_second_at_250_C": 12.9, "notes_on_the_results": {"doubts": ["An approximate top stands in for its transition state, so its rate is rough.", "On its path the molecule comes near its periodic image, so the values include that contact."]}}, "log10_rate_of_the_fastest_reaction_per_site_per_second": {"r²SCAN+rVV10": [4.1, 4.1, 4.0], "rev-vdW-DF2": [4.1, 4.1, 4.0], "optB88-vdW": [4.1, 4.1, 4.0], "spread": [0.0, 0.0, 0.0]}, "other_reactions": [{"equation": "HfCp(NMe₂)₃ → Hf(C₅H₅)(NMe₂)₂* + NMe₂*", "doubts": ["Some of these results are doubtful; see the notes after them."], "notes_on_the_results": {"doubts": ["On its path the molecule comes near its periodic image, so the values include that contact.", "Its reaction energy is that of a lower form of the product, to which no way was calculated."]}}, {"equation": "HfCp(NMe₂)₃ → Hf(NMe₂)₃* + C₅H₅*", "no_result": "DFT followed it, but its top, its product or its rate was unsound, so its values are left out. As calculated it wasn't clearly faster than those that are given, though it might be."}], "notes_on_the_results": {"doubts": ["The bound molecule comes within 2.2 Å of its periodic image, so its energy includes that contact.", "The bound molecule has a bond far longer than in the gas (Hf–C, by 90%), so it's only loosely called whole. Its binding, and the barriers that count from it, are those of a molecule that has already opened or partly come apart."]}}, "SiO₂": {"cell": "1.45 nm², 101 atoms before the gas, 1×1 k-points and 540 eV", "doubts": ["Some of these results are doubtful; see the notes after them."], "whole_molecule": {"held_by": "1 hydrogen bond between its N and the face's H", "shortest_distances_Å": {"its N to the face's H": 1.6}, "its_most_stretched_bond": "Hf–N, by 5%", "bader_charge_of_the_bound_molecule_e": 0.15, "binding_energy_eV": {"r²SCAN+rVV10": -1.3, "rev-vdW-DF2": -1.15, "optB88-vdW": -1.51, "HSE06-D3(BJ)": -1.37, "ωB97M-V": -1.32, "spread": "0.36 eV (28%)"}, "vibrations": "calculated", "desorption": {"log10_prefactor_per_second_at_250_C": 20.6, "log10_rate_constant_per_second": {"r²SCAN+rVV10": [6.2, 9.0, 10.9], "rev-vdW-DF2": [8.0, 10.4, 12.0], "optB88-vdW": [3.7, 6.9, 9.1], "HSE06-D3(BJ)": [5.4, 8.3, 10.3], "ωB97M-V": [6.0, 8.8, 10.7], "spread": [4.3, 3.5, 2.9]}}}, "fastest_reaction_by_r²SCAN+rVV10_at_250_C": {"equation": "O–H* + HfCp(NMe₂)₃ → O–Hf(C₅H₅)(NMe₂)₂* + HNMe₂", "sort": "exchange of its NMe₂ with the face's O–H", "lengths_at_its_top_Å": {"O–H, parting": 1.85, "H–N, forming": 1.02, "Hf–O, forming": 2.92}, "barrier_eV": "Its top lies below the bound state that is given.", "reaction_energy_with_the_by_product_in_the_gas_eV": {"r²SCAN+rVV10": -1.74, "rev-vdW-DF2": -1.66, "optB88-vdW": -1.95, "HSE06-D3(BJ)": -1.9, "ωB97M-V": -1.85, "spread": "0.29 eV (17%)"}, "desorption_barrier_of_the_by_product_eV": {"r²SCAN+rVV10": 0.58, "rev-vdW-DF2": 0.46, "optB88-vdW": 0.57, "HSE06-D3(BJ)": 0.44, "ωB97M-V": 0.62, "spread": "0.18 eV (31%)"}, "vibrations": "calculated"}, "log10_rate_of_the_fastest_reaction_per_site_per_second": {"r²SCAN+rVV10": [4.1, 4.1, 4.0], "rev-vdW-DF2": [4.1, 4.1, 4.0], "optB88-vdW": [4.1, 4.1, 4.0], "HSE06-D3(BJ)": [4.1, 4.1, 4.0], "ωB97M-V": [4.1, 4.1, 4.0], "spread": [0.0, 0.0, 0.0]}, "other_reactions": [{"equation": "O–H* + HfCp(NMe₂)₃ → O–Hf(NMe₂)₃* + CpH", "doubts": ["Some of these results are doubtful; see the notes after them."], "r²SCAN+rVV10": {"reaction_energy_with_the_by_product_in_the_gas_eV": -0.67}, "notes_on_the_results": {"doubts": ["Another proposed path, which might be lower, came to nothing in DFT."]}}], "notes_on_the_results": {"doubts": ["One of its paths starts from a minimum at about -1.8 eV in r²SCAN+rVV10, which lies below the bound molecule but wasn't counted as whole. A molecule that settles there is held more firmly, and may face higher barriers, than is given."]}}}, "inhibitor_on_the_clean_surfaces": {"W(110)": {"cell": "1.48 nm², 84 atoms before the gas, 3×3 k-points and 510 eV", "doubts": ["Some of these results are doubtful; see the notes after them."], "whole_molecule": {"held_by": "1 bond between its N and the face's W", "shortest_distances_Å": {"its N to the face's W": 2.42}, "its_most_stretched_bond": "Si–N, by 6%", "bader_charge_of_the_bound_molecule_e": -0.2, "binding_energy_eV": {"r²SCAN+rVV10": -2.25, "rev-vdW-DF2": -1.9, "optB88-vdW": -2.06, "spread": "0.35 eV (16%)"}, "vibrations": "calculated", "desorption": {"log10_prefactor_per_second_at_250_C": 21.6, "log10_rate_constant_per_second": {"r²SCAN+rVV10": [-5.8, -0.5, 3.0], "rev-vdW-DF2": [-1.6, 2.8, 5.8], "optB88-vdW": [-3.5, 1.3, 4.5], "spread": [4.2, 3.3, 2.8]}}}, "fastest_reaction_by_r²SCAN+rVV10_at_250_C": {"equation": "SiMe₂(nOct)(NMe₂) → C₁₂H₂₈NSi* + H*, by C–H scission", "doubts": ["Some of these results are doubtful; see the notes after them."], "sort": "scission of one of its C–H bonds", "lengths_at_its_top_Å": {"C–H, parting": 1.4}, "bader_charge_of_the_gas's_atoms_at_its_end_e": -1.14, "barrier_eV": {"r²SCAN+rVV10": 0.31, "rev-vdW-DF2": 0.32, "optB88-vdW": 0.42, "spread": "0.11 eV (35%)"}, "top_eV": {"r²SCAN+rVV10": -1.95, "rev-vdW-DF2": -1.58, "optB88-vdW": -1.64, "spread": "0.37 eV (19%)"}, "reaction_energy_eV": {"r²SCAN+rVV10": -3.09, "rev-vdW-DF2": -2.63, "optB88-vdW": -2.69, "spread": "0.46 eV (15%)"}, "vibrations": "calculated", "log10_prefactor_per_second_at_250_C": 12.2, "notes_on_the_results": {"doubts": ["On its path the molecule comes near its periodic image, so the values include that contact.", "Its reaction energy is that of a lower form of the product, to which no way was calculated."]}}, "log10_rate_of_the_fastest_reaction_per_site_per_second": {"r²SCAN+rVV10": [5.2, 5.2, 5.2], "rev-vdW-DF2": [5.2, 5.2, 5.2], "optB88-vdW": [5.2, 5.2, 5.2], "spread": [0.0, 0.0, 0.0]}, "other_reactions": [{"equation": "SiMe₂(nOct)(NMe₂) → SiC₁₁H₂₆N* + CH₃*", "doubts": ["Some of these results are doubtful; see the notes after them."], "r²SCAN+rVV10": {"reaction_energy_eV": -3.45}, "notes_on_the_results": {"doubts": ["On its path the molecule comes near its periodic image, so the values include that contact.", "Its reaction energy is that of a lower form of the product, to which no way was calculated."]}}, {"equation": "SiMe₂(nOct)(NMe₂) → SiMe₂(nOct)* + NMe₂*", "doubts": ["Some of these results are doubtful; see the notes after them."], "r²SCAN+rVV10": {"reaction_energy_eV": -3.42}, "notes_on_the_results": {"doubts": ["Another proposed path, which might be lower, came to nothing in DFT.", "On its path the molecule comes near its periodic image, so the values include that contact.", "Its reaction energy is that of a lower form of the product, to which no way was calculated."]}}], "notes_on_the_results": {"doubts": ["The bound molecule comes within 2.9 Å of its periodic image, so its energy includes that contact."]}}, "SiO₂": {"cell": "2.90 nm², 202 atoms before the gas, 1×1 k-points and 540 eV", "doubts": ["Some of these results are doubtful; see the notes after them."], "whole_molecule": {"held_by": "1 hydrogen bond between its N and the face's H", "shortest_distances_Å": {"its N to the face's H": 1.51}, "its_most_stretched_bond": "Si–N, by 4%", "bader_charge_of_the_bound_molecule_e": 0.14, "binding_energy_eV": {"r²SCAN+rVV10": -1.35, "rev-vdW-DF2": -1.29, "optB88-vdW": -1.67, "HSE06-D3(BJ)": -1.47, "ωB97M-V": -1.33, "spread": "0.38 eV (28%)"}, "vibrations": "calculated", "desorption": {"log10_prefactor_per_second_at_250_C": 20.0, "log10_rate_constant_per_second": {"r²SCAN+rVV10": [4.8, 7.7, 9.7], "rev-vdW-DF2": [5.5, 8.3, 10.1], "optB88-vdW": [1.0, 4.6, 7.1], "HSE06-D3(BJ)": [3.3, 6.5, 8.7], "ωB97M-V": [5.0, 7.9, 9.8], "spread": [4.5, 3.7, 3.0]}}}, "fastest_reaction_by_r²SCAN+rVV10_at_250_C": {"equation": "O–H* + SiMe₂(nOct)(NMe₂) → O–SiMe₂(nOct)* + HNMe₂", "doubts": ["Its top is the highest structure on the lowest way through all that DFT's search calculated, and may be no true saddle.", "Some of these results are doubtful; see the notes after them."], "sort": "exchange of its NMe₂ with the face's O–H", "lengths_at_its_top_Å": {"O–H, parting": 1.89, "H–N, forming": 1.03, "Si–O, forming": 2.22}, "barrier_eV": {"r²SCAN+rVV10": 0.7, "rev-vdW-DF2": 0.7, "optB88-vdW": 0.63, "HSE06-D3(BJ)": 0.77, "ωB97M-V": 0.57, "spread": "0.20 eV (29%)"}, "top_eV": {"r²SCAN+rVV10": -0.65, "rev-vdW-DF2": -0.59, "optB88-vdW": -1.04, "HSE06-D3(BJ)": -0.7, "ωB97M-V": -0.76, "spread": "0.45 eV (69%)"}, "reaction_energy_with_the_by_product_in_the_gas_eV": {"r²SCAN+rVV10": -1.1, "rev-vdW-DF2": -1.0, "optB88-vdW": -1.26, "HSE06-D3(BJ)": -1.2, "ωB97M-V": -1.14, "spread": "0.26 eV (24%)"}, "the_same_with_the_product_settled_to_a_lower_form_which_the_rates_do_not_use_eV": {"r²SCAN+rVV10": -1.21, "rev-vdW-DF2": -1.09, "optB88-vdW": -1.4, "HSE06-D3(BJ)": -1.31, "ωB97M-V": -1.27, "spread": "0.31 eV (26%)"}, "desorption_barrier_of_the_by_product_eV": {"r²SCAN+rVV10": 0.51, "rev-vdW-DF2": 0.46, "optB88-vdW": 0.67, "HSE06-D3(BJ)": 0.49, "ωB97M-V": 0.55, "spread": "0.21 eV (41%)"}, "vibrations": "calculated", "log10_prefactor_per_second_at_250_C": 11.6, "notes_on_the_results": {"doubts": ["An approximate top stands in for its transition state, so its rate is rough."]}}, "log10_rate_of_the_fastest_reaction_per_site_per_second": {"r²SCAN+rVV10": [1.8, 1.3, 0.5], "rev-vdW-DF2": [1.5, 0.7, 0.1], "optB88-vdW": [2.7, 4.3, 3.6], "HSE06-D3(BJ)": [1.1, 1.7, 0.9], "ωB97M-V": [3.3, 2.3, 1.4], "spread": [2.2, 3.6, 3.5]}, "notes_on_the_results": {"doubts": ["The bound molecule comes within 2.9 Å of its periodic image, so its energy includes that contact."]}}}, "inhibitor_layers": {"W(110)": {"form": "a layer of SiC₁₁H₂₆N and CH₃ from SiMe₂(nOct)(NMe₂), held by Si–W and N–W bonds (SiMe₂(nOct)(NMe₂) → SiC₁₁H₂₆N* + CH₃*)", "molecules_in_the_cell": 2, "molecules_per_nm2": 1.3, "height_Å": 7.8, "bonds_to_the_face_of_its_largest_fragment": {"Si–W": {"for_each_molecule": 2.5, "mean_Å": 2.74}, "N–W": {"for_each_molecule": 1.0, "mean_Å": 2.27}}, "share_of_the_face_hidden_from_above": 0.95, "widest_opening_from_above_Å": 1.2, "widest_opening_with_one_missing_Å": 4.1, "energy_of_adding_the_first_eV": {"r²SCAN+rVV10": -3.66, "rev-vdW-DF2": -3.14, "optB88-vdW": -3.07, "spread": "0.59 eV (16%)"}, "loss_by_heat": {"equation": "C₁₁H₂₆NSi* → C₈H₁₇* + C₃H₉NSi*", "doubts": ["Only the scission of one of each molecule's Si–C bonds was searched. Its other bonds may part far sooner.", "Some of these results are doubtful; see the notes after them."], "top_eV": {"r²SCAN+rVV10": 0.61, "rev-vdW-DF2": 0.59, "optB88-vdW": 0.63, "spread": "0.04 eV (7%)"}, "reaction_energy_eV": {"r²SCAN+rVV10": -0.14, "rev-vdW-DF2": -0.09, "optB88-vdW": 0.03, "spread": "0.17 eV (121%)"}, "vibrations": "estimated", "log10_rate_of_crossing_its_top_per_molecule_per_second": {"r²SCAN+rVV10": [5.6, 7.1, 8.1], "rev-vdW-DF2": [5.9, 7.4, 8.4], "optB88-vdW": [5.4, 6.9, 8.0], "spread": [0.5, 0.5, 0.4]}, "notes_on_the_results": {"doubts": ["By r²SCAN+rVV10 at 250 °C its product mostly falls back, so its rate of crossing is an upper limit on its decomposing by this path.", "Its top has no imaginary vibration among the atoms that were moved, so it's very flat, or needs more of the face to move.", "Its saddle is very loose, or another motion's.", "In C₁₁H₂₆NSi* → C₈H₁₇* + C₃H₉NSi* nothing was followed to the gas. Its products lie where the path ended, which may be far above their lowest places. So the molecule may decompose nearly as fast as it crosses that top."]}}, "loss_by_H₂O": {"equation": "C₁₁H₂₆NSi* + H₂O → C₁₁H₂₇NOSi + H*", "doubts": ["Some of these results are doubtful; see the notes after them."], "top_eV": {"r²SCAN+rVV10": 1.06, "rev-vdW-DF2": 1.14, "optB88-vdW": 1.15, "spread": "0.09 eV (8%)"}, "reaction_energy_with_the_by_product_in_the_gas_eV": {"r²SCAN+rVV10": 1.11, "rev-vdW-DF2": 0.98, "optB88-vdW": 1.14, "spread": "0.16 eV (14%)"}, "vibrations": "calculated", "log10_rate_per_molecule_per_second": {"r²SCAN+rVV10": [-9.6, -7.4, -5.8], "rev-vdW-DF2": [-10.6, -8.2], "optB88-vdW": [-10.8, -8.3, -6.6]}, "notes_on_the_results": {"doubts": ["On its path the molecule comes near its periodic image, so the values include that contact.", "The layer is crowded, in that its weakest molecule gains 0.8 eV less than a lone one in r²SCAN+rVV10. Any one molecule's loss can relieve that, so a fast loss may only thin the layer."]}}}, "SiO₂": {"form": "a layer of SiC₁₀H₂₃ from SiMe₂(nOct)(NMe₂), held by Si–O bonds, in place of some of the face's H (SiMe₂(nOct)(NMe₂) + H* → SiC₁₀H₂₃* + C₂H₇N)", "molecules_in_the_cell": 4, "molecules_per_nm2": 2.8, "height_Å": 10.0, "bonds_to_the_face": {"Si–O": {"for_each_molecule": 1.0, "mean_Å": 1.67}}, "share_of_the_face_hidden_from_above": 0.99, "widest_opening_from_above_Å": 0.6, "widest_opening_with_one_missing_Å": 3.1, "face's_protons_left_in_the_cell": {"O–H": 2}, "energy_of_adding_the_first_eV": {"r²SCAN+rVV10": -1.47, "rev-vdW-DF2": -1.38, "optB88-vdW": -1.76, "HSE06-D3(BJ)": -1.64, "ωB97M-V": -1.55, "spread": "0.38 eV (26%)"}, "loss_by_heat": {"equation": "C₁₀H₂₃OSi* + H* → C₁₀H₂₄OSi", "doubts": ["Some of these results are doubtful; see the notes after them."], "top_eV": {"r²SCAN+rVV10": 2.11, "rev-vdW-DF2": 2.0, "optB88-vdW": 2.07, "HSE06-D3(BJ)": 2.16, "ωB97M-V": 2.12, "spread": "0.16 eV (8%)"}, "reaction_energy_with_the_by_product_in_the_gas_eV": {"r²SCAN+rVV10": 3.26, "rev-vdW-DF2": 3.15, "optB88-vdW": 3.68, "HSE06-D3(BJ)": 3.35, "ωB97M-V": 3.38, "spread": "0.53 eV (16%)"}, "vibrations": "calculated", "log10_rate_per_molecule_per_second": {"r²SCAN+rVV10": [-17.4, -10.2, -5.4], "rev-vdW-DF2": [-16.1, -9.2, -4.6], "optB88-vdW": [-22.4, -14.2, -8.7], "HSE06-D3(BJ)": [-18.4, -11.0, -6.1], "ωB97M-V": [-18.9, -11.4, -6.3], "spread": [6.3, 5.0, 4.1]}, "notes_on_the_results": {"doubts": ["Its saddle is that of one stage of the reaction, and wasn't joined to the reactants and the product, so a higher one may lie on the way.", "The step C₁₀H₂₃OSi* + H* → C₁₀H₂₄OSi uses up a cell's 2 remaining acidic H, so by itself it can take at most 2 of its 4 molecules, and only thins the layer.", "The layer is crowded, in that its weakest molecule gains 0.5 eV less than a lone one in r²SCAN+rVV10. Any one molecule's loss can relieve that, so a fast loss may only thin the layer."]}}, "loss_by_H₂O": {"equation": "C₁₀H₂₃Si* + H₂O → C₁₀H₂₄OSi + H*", "doubts": ["Some of these results are doubtful; see the notes after them."], "top_eV": {"r²SCAN+rVV10": 0.99, "rev-vdW-DF2": 1.04, "optB88-vdW": 1.02, "HSE06-D3(BJ)": 1.17, "ωB97M-V": 1.04, "spread": "0.18 eV (18%)"}, "reaction_energy_with_the_by_product_in_the_gas_eV": {"r²SCAN+rVV10": 1.02, "rev-vdW-DF2": 1.03, "optB88-vdW": 1.6, "HSE06-D3(BJ)": 1.19, "ωB97M-V": 1.29, "spread": "0.58 eV (57%)"}, "vibrations": "calculated", "log10_rate_per_molecule_per_second": {"r²SCAN+rVV10": [-11.6, -9.3, -7.7], "rev-vdW-DF2": [-12.2, -9.7, -8.0], "optB88-vdW": [-11.9, -9.5, -7.9], "HSE06-D3(BJ)": [-13.7, -10.9, -9.1], "ωB97M-V": [-12.2, -9.7, -8.1], "spread": [2.1, 1.6, 1.4]}, "notes_on_the_results": {"doubts": ["The layer is crowded, in that its weakest molecule gains 0.5 eV less than a lone one in r²SCAN+rVV10. Any one molecule's loss can relieve that, so a fast loss may only thin the layer."]}}}}, "precursor_on_a_full_layer": {"W(110)": {"note": "These take the layer as given, though r²SCAN+rVV10 doesn't show it to stay at 150 or 250 or 350 °C.", "cell": "1.48 nm², with 170 atoms in the slab and its layer, 2×2 k-points and a cutoff of 510 eV", "not_searched": ["The clean face's reaction HfCp(NMe₂)₃ → Hf(NMe₂)₃* + C₅H₅* wasn't searched here."], "whole_molecule": {"held_by": "no bond or hydrogen bond, going by distances", "shortest_distances_Å": {"its H to an inhibitor's H": 2.17}, "height_of_its_Hf_above_the_undisturbed_layer's_highest_heavy_atom_Å": 0.4, "bader_charge_of_the_bound_molecule_e": 0.01, "binding_energy_eV": {"r²SCAN+rVV10": -0.96, "rev-vdW-DF2": -0.83, "optB88-vdW": -1.21, "spread": "0.38 eV (40%)"}, "vibrations": "estimated", "desorption": {"log10_prefactor_per_second_at_250_C": 19.1, "log10_rate_constant_per_second": {"r²SCAN+rVV10": [9.1, 11.0, 12.3], "rev-vdW-DF2": [10.6, 12.2, "at once"], "optB88-vdW": [6.0, 8.5, 10.2], "spread": [4.6, 3.7, null]}}}, "fastest_reaction_by_r²SCAN+rVV10_at_250_C": {"equation": "HfCp(NMe₂)₃ → C₁₁H₂₂HfN₃* + H*, by C–H scission", "doubts": ["Some of these results are doubtful; see the notes after them."], "sort": "scission of one of its C–H bonds", "lengths_at_its_top_Å": {"C–H, parting": 1.65}, "barrier_eV": {"r²SCAN+rVV10": 1.3, "rev-vdW-DF2": 1.27, "optB88-vdW": 1.23, "spread": "0.07 eV (5%)"}, "reaction_energy_eV": {"r²SCAN+rVV10": -0.27, "rev-vdW-DF2": -0.01, "optB88-vdW": -0.39, "spread": "0.38 eV (141%)"}, "vibrations": "estimated", "log10_prefactor_per_second_at_250_C": 11.6, "notes_on_the_results": {"doubts": ["By r²SCAN+rVV10 at 250 °C its H could return within a second, so its rate holds only if that H is carried off.", "Its saddle wasn't followed down to the reactants and the products."]}}, "log10_rate_of_the_fastest_reaction_per_site_per_second": {"r²SCAN+rVV10": [-6.2, -5.7, -5.4], "rev-vdW-DF2": [-7.3, -6.6, -6.1], "optB88-vdW": [-2.3, -2.6, -2.7], "spread": [5.0, 4.0, 3.4]}, "other_reactions": [{"equation": "HfCp(NMe₂)₃ → Hf(C₅H₅)(NMe₂)₂* + NMe₂*", "doubts": ["Some of these results are doubtful; see the notes after them."], "r²SCAN+rVV10": {"reaction_energy_eV": 0.74}, "notes_on_the_results": {"doubts": ["At 250 °C its product mostly falls back.", "Its saddle wasn't followed down to the reactants and the products.", "The search moved inhibitors by up to 3.3 Å across the face, and the energies include that. No barrier to those moves was calculated, so the layer may block more than this shows."]}}]}, "SiO₂": {"cell": "1.45 nm², with 233 atoms in the slab and its layer, 1×1 k-points and a cutoff of 540 eV", "not_searched": ["The clean face's reaction O–H* + HfCp(NMe₂)₃ → O–Hf(NMe₂)₃* + CpH wasn't searched here."], "whole_molecule": {"held_by": "no bond or hydrogen bond, going by distances", "shortest_distances_Å": {"its H to an inhibitor's H": 2.2}, "height_of_its_Hf_above_the_undisturbed_layer's_highest_heavy_atom_Å": -1.1, "bader_charge_of_the_bound_molecule_e": 0.03, "binding_energy_eV": {"r²SCAN+rVV10": -1.07, "rev-vdW-DF2": -0.99, "optB88-vdW": -1.44, "HSE06-D3(BJ)": -1.08, "ωB97M-V": -1.24, "spread": "0.45 eV (42%)"}, "vibrations": "estimated", "desorption": {"log10_prefactor_per_second_at_250_C": 19.1, "log10_rate_constant_per_second": {"r²SCAN+rVV10": [7.7, 9.9, 11.4], "rev-vdW-DF2": [8.6, 10.6, 12.0], "optB88-vdW": [3.3, 6.3, 8.4], "HSE06-D3(BJ)": [7.6, 9.8, 11.3], "ωB97M-V": [5.7, 8.3, 10.0], "spread": [5.3, 4.3, 3.6]}}}, "log10_rate_of_the_fastest_reaction_per_site_per_second": {"r²SCAN+rVV10": [-37.8, -32.0, -28.0], "rev-vdW-DF2": [-42.5, -35.7, -31.1], "optB88-vdW": [-37.3, -30.9, -27.1], "HSE06-D3(BJ)": [-41.7, -35.1, -30.6], "ωB97M-V": [-31.0, -26.5, -23.4], "spread": [11.5, 9.2, 7.7]}}}, "precursor_on_a_layer_with_one_molecule_missing": {"W(110)": {"note": "These take the layer as given, though r²SCAN+rVV10 doesn't show it to stay at 150 or 250 or 350 °C.", "cell": "1.48 nm², with 127 atoms in the slab and its layer, 2×2 k-points and a cutoff of 510 eV", "doubts": ["Some of these results are doubtful; see the notes after them."], "not_searched": ["No further reaction was searched, since in the learned potential the precursor reacts freely with the face itself."], "whole_molecule": {"held_by": "bonding of its C to the face's W", "shortest_distances_Å": {"its C to the face's W": 2.15}, "height_of_its_Hf_above_the_undisturbed_layer's_highest_heavy_atom_Å": 0.5, "bader_charge_of_the_bound_molecule_e": -1.05, "binding_energy_eV": {"r²SCAN+rVV10": -2.13, "rev-vdW-DF2": -1.8, "optB88-vdW": -1.89, "spread": "0.33 eV (15%)"}, "vibrations": "estimated", "desorption": {"log10_prefactor_per_second_at_250_C": 21.2, "log10_rate_constant_per_second": {"r²SCAN+rVV10": [-4.8, 0.2, 3.5], "rev-vdW-DF2": [-0.8, 3.4, 6.3], "optB88-vdW": [-1.9, 2.5, 5.5], "spread": [4.0, 3.2, 2.8]}}}, "fastest_reaction_by_r²SCAN+rVV10_at_250_C": {"equation": "HfCp(NMe₂)₃ → C₁₁H₂₂HfN₃* + H*, by C–H scission", "doubts": ["Some of these results are doubtful; see the notes after them."], "sort": "scission of one of its C–H bonds", "lengths_at_its_top_Å": {"C–H, parting": 1.58}, "barrier_eV": {"r²SCAN+rVV10": 0.82, "rev-vdW-DF2": 0.75, "optB88-vdW": 0.75, "spread": "0.07 eV (9%)"}, "top_eV": {"r²SCAN+rVV10": -1.31, "rev-vdW-DF2": -1.05, "optB88-vdW": -1.14, "spread": "0.26 eV (20%)"}, "reaction_energy_eV": {"r²SCAN+rVV10": -2.56, "rev-vdW-DF2": -2.17, "optB88-vdW": -2.28, "spread": "0.39 eV (15%)"}, "vibrations": "estimated", "log10_prefactor_per_second_at_250_C": 13.4, "notes_on_the_results": {"doubts": ["The search moved inhibitors by up to 1.7 Å across the face, and the energies include that. No barrier to those moves was calculated, so the layer may block more than this shows."]}}, "log10_rate_of_the_fastest_reaction_per_site_per_second": {"r²SCAN+rVV10": [3.9, 4.1, 4.0], "rev-vdW-DF2": [4.1, 4.1, 4.0], "optB88-vdW": [4.1, 4.1, 4.0], "spread": [0.2, 0.0, 0.0]}, "notes_on_the_results": {"doubts": ["The search moved inhibitors by up to 1.7 Å across the face, and the energies include that. No barrier to those moves was calculated, so the layer may block more than this shows."]}}, "SiO₂": {"cell": "1.45 nm², with 200 atoms in the slab and its layer, 1×1 k-points and a cutoff of 540 eV", "not_searched": ["The clean face's reaction O–H* + HfCp(NMe₂)₃ → O–Hf(NMe₂)₃* + CpH wasn't searched here."], "whole_molecule": {"held_by": "no bond or hydrogen bond, going by distances", "shortest_distances_Å": {"its H to an inhibitor's H": 2.17}, "height_of_its_Hf_above_the_undisturbed_layer's_highest_heavy_atom_Å": -0.9, "bader_charge_of_the_bound_molecule_e": 0.02, "binding_energy_eV": {"r²SCAN+rVV10": -0.84, "rev-vdW-DF2": -0.77, "optB88-vdW": -1.22, "HSE06-D3(BJ)": -0.89, "ωB97M-V": -0.99, "spread": "0.45 eV (54%)"}, "vibrations": "estimated", "desorption": {"log10_prefactor_per_second_at_250_C": 19.1, "log10_rate_constant_per_second": {"r²SCAN+rVV10": [10.4, 12.1, "at once"], "rev-vdW-DF2": [11.2, 12.7, "at once"], "optB88-vdW": [5.9, 8.5, 10.2], "HSE06-D3(BJ)": [9.8, 11.6, 12.8], "ωB97M-V": [8.6, 10.6, 12.0], "spread": [5.3, 4.2, null]}}}, "log10_rate_of_the_fastest_reaction_per_site_per_second": {"r²SCAN+rVV10": [-7.5, -7.2, -7.0], "rev-vdW-DF2": [-11.2, -10.2, -9.5], "optB88-vdW": [-5.8, -5.8, -5.8], "HSE06-D3(BJ)": [-9.8, -9.1, -8.6], "ωB97M-V": [-5.1, -5.3, -5.4], "spread": [6.1, 4.9, 4.1]}, "other_reactions": [{"equation": "O–[C₁₀H₂₃Si]* + HfCp(NMe₂)₃ → O–Hf(C₅H₅)(NMe₂)₂* + [C₁₀H₂₃Si]NMe₂, where the inhibitor's group is in square brackets", "r²SCAN+rVV10": {"reaction_energy_with_the_by_product_in_the_gas_eV": 0.03}, "notes_on_the_results": {"doubts": ["The search met a form of the layer that lies 0.50 eV below the one that it was given, and its energies count from that."]}}], "notes_on_the_results": {"doubts": ["The search met a form of the layer that lies 0.50 eV below the one that it was given, and its energies count from that.", "The precursor binds less strongly here than on the full layer. That layer's pose was tried here too, less the missing molecule, and did worse than there."]}}}, "comparison": {"about": "These are calculated steps on ideal slabs, and no forecast of whether or where a film grows, even where the methods agree. A rule that we built on such steps called 22 of 50 published cases of selective deposition rightly (44%), where always saying “no selectivity” gets 25. What follows comes from the same states as the rates above. The precursor's uptake is how often an empty site gains it for at least a second. Where the bound molecule stays that long, every collision is assumed to count, less any that a calculated saddle before that state turns back. Otherwise it's the collisions times the chance of its likeliest reaction that leaves its central atom there. It has a range where a product can fall back or carry that atom off, or where the whole molecule, if it ignored its neighbours, would fill most sites but leaves within a second, as the further step that uses that state up takes a second or no time. Where r²SCAN+rVV10 has a by-product leave within that second, its calculated exit is the further step, and gives no range. By our own criterion the inhibitor stays where a lone molecule takes the layer's form within 100 s at 100 Pa, and then can't return to the gas within a second. A form that loses an H to a metal, or an acidic one to a bare metallic nitride's N or a metal's adsorbed O (whose hop to the metal is assumed), stays instead unless it's over 0.2 eV uphill in free energy, with that H adsorbed or gone as H₂ at 0.1 Pa, and always where we lack the H's energy. The layer is then taken to be complete, unless heat removes one of its molecules, or takes one over the top of a scission on a metal (other than a β hydrogen's), within a second, which may only thin it, and the precursor then has no rate. Nor has it where a form that wouldn't last crosses such a top, or loses one of two fragments other than H, sooner than it returns to the gas. Otherwise, where no form stays the surface is taken to be clean, though a few molecules may still break there, and where only another form does, whose layer wasn't calculated, the precursor has no rate. A layer is full by our own cut-off on what a further molecule gains, and a missing molecule's site is as it was before the inhibitor came. Further bonds, cross-links and reactions of a molecule's leftover ligands are left out, and only a few sorts of loss were searched. A form that has given off a by-product is assumed not to return, though on a hydroxylated oxide it might, by taking a neighbouring OH's proton.", "the_inhibitor's_fate": {"W(110)": {"note": "These leave out a possible way of decomposing, which wasn't searched.", "r²SCAN+rVV10": ["thins or decomposes", "thins or decomposes", "thins or decomposes"], "rev-vdW-DF2": ["thins or decomposes", "thins or decomposes", "thins or decomposes"], "optB88-vdW": ["thins or decomposes", "thins or decomposes", "thins or decomposes"]}, "SiO₂": {"r²SCAN+rVV10": ["stays", "stays", "stays"], "rev-vdW-DF2": ["stays", "stays", "stays"], "optB88-vdW": ["stays", "stays", "stays"], "HSE06-D3(BJ)": ["stays", "stays", "stays"], "ωB97M-V": ["stays", "stays", "stays"]}}, "log10_of_the_precursor's_uptake_on_W(110)_over_that_on_SiO₂": {"without the inhibitor": {"r²SCAN+rVV10": [0.0, 0.0, 0.0], "rev-vdW-DF2": [0.0, 0.0, 0.0], "optB88-vdW": [0.0, 0.0, 0.0], "spread": [0.0, 0.0, 0.0]}}, "at_250_C": {"the inhibitor": "By r²SCAN+rVV10, on W(110) the inhibitor thins or decomposes, and on SiO₂ it stays. On W(110) heat breaks up a better-held molecule of the layer in very roughly 10^-7 s (C₁₁H₂₆NSi* → C₈H₁₇* + C₃H₉NSi*, -0.1 eV), though its fragments may rejoin. What that leaves can differ from the calculated gap. On W(110) the layer's form comes from a reaction in which its Si–C bond parts, but a lone molecule mostly reacts by scission of one of its C–H bonds, from which no way to that form was calculated. On SiO₂ the inhibitor's own barrier is rough, as its top is no saddle. On SiO₂ one more molecule would still lower the free energy, by up to 0.5 eV, so a real layer may be denser, and may block better.", "without the inhibitor": "By r²SCAN+rVV10, on W(110) the precursor binds by 4.5 eV and stays, and is assumed to be taken up at every collision, which is an upper limit, as any barrier on its way in is left out. On W(110) its bound state already has a bond far longer than in the gas, and so is partly reacted. On SiO₂ the precursor is taken up by reacting (O–H* + HfCp(NMe₂)₃ → O–Hf(C₅H₅)(NMe₂)₂* + HNMe₂), at about 10^4 s⁻¹. Its calculated uptake is within tenfold on the two by all 3 methods. It's over 1 s⁻¹ on both by all 3 methods."}}}